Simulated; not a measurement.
{"formula": "Sb17S27", "space_group": "P1", "property": "surface energy and work function", "of": {"face": "(-1 1 2)", "terminations": ["S (out of 3 S), with 6 S at 0.97 Å beneath it as cut", "2 S (out of 3 S), with S at 0.62 Å beneath it as cut"]}, "method": {"name": "r²SCAN+rVV10 on a slab", "program": "dft", "known_error": "In our r²SCAN tests on four faces of Fe and Ni, work functions were 0.25 to 1.0 eV too low, and Fe's mean surface energy matched measurement; other magnets' are untested."}, "notes": ["The slab was started in the crystal's magnetic order, and no other was tried at the face.", "The surface stress is rough: in our test on one face of a metal, it went from 0.8 to 1.9 N/m with the mesh and the thickness.", "The cut shares one plane's atoms unevenly between the two sides, and a face that ends in a whole plane can have very different values.", "The cut breaks 5.4 Sb–S (2.74 to 2.98 Å) bonds per nm², besides 2.1 Sb–S (3.09 to 3.23 Å) contacts, for the two new faces together.", "The slab's two sides differ, so its energy and stress are their means, and any pair of numbers is in the order of the terminations.", "The slab is bare and stoichiometric. A learned potential (PET-OMat) chose its cut and starting positions, from which r²SCAN+rVV10 relaxed it, with its middle held. A reconstruction may have been missed, and no other thickness was tried.", "The values leave out spin–orbit coupling."], "caution": "Some of these results are doubtful; see the notes after them.", "structure": {"cell": {"a": 8.629, "b": 8.636, "c": 15.226, "alpha": 104.27, "beta": 95.2, "gamma": 94.74}, "sites": [["Sb", "1a", 0, 0, 0], ["Sb", "1a", 0.0096, 0.6201, 0.4047], ["Sb", "1a", 0.0763, 0.2919, 0.5464], ["Sb", "1a", 0.1716, 0.9536, 0.6766], ["Sb", "1a", 0.2365, 0.2114, 0.2301], ["Sb", "1a", 0.2663, 0.6209, 0.8121], ["Sb", "1a", 0.3357, 0.3322, 0.0048], ["Sb", "1a", 0.4091, 0.6194, 0.5349], ["Sb", "1a", 0.5022, 0.2816, 0.6776], ["Sb", "1a", 0.5683, 0.5623, 0.2189], ["Sb", "1a", 0.5951, 0.9447, 0.8098], ["Sb", "1a", 0.6506, 0.2718, 0.4067], ["Sb", "1a", 0.664, 0.6637, -0.003], ["Sb", "1a", 0.7418, 0.9576, 0.5362], ["Sb", "1a", 0.8389, 0.6225, 0.682], ["Sb", "1a", 0.9236, 0.286, 0.8184], ["Sb", "1a", 0.9351, 0.8786, 0.2149], ["S", "1a", 0.0023, 0.3121, 0.9781], ["S", "1a", 0.0306, 0.9816, 0.5019], ["S", "1a", 0.1157, 0.6285, 0.6142], ["S", "1a", 0.215, 0.9501, 0.2759], ["S", "1a", 0.2216, 0.2713, 0.7347], ["S", "1a", 0.2909, 0.6218, 0.3826], ["S", "1a", 0.2834, 0.5013, 0.151], ["S", "1a", 0.2966, 0.9325, 0.8368], ["S", "1a", 0.2979, 0.0777, 0.0742], ["S", "1a", 0.3439, 0.6445, 0.9712], ["S", "1a", 0.3623, 0.3075, 0.5004], ["S", "1a", 0.4437, 0.9696, 0.6124], ["S", "1a", 0.5522, 0.6088, 0.7416], ["S", "1a", 0.5623, 0.2439, 0.2486], ["S", "1a", 0.615, 0.8167, 0.15], ["S", "1a", 0.6424, 0.977, 0.3828], ["S", "1a", 0.6255, 0.2627, 0.8389], ["S", "1a", 0.6356, 0.4043, 0.0719], ["S", "1a", 0.6708, 0.9686, 0.9702], ["S", "1a", 0.6901, 0.6429, 0.4883], ["S", "1a", 0.79, 0.2952, 0.6149], ["S", "1a", 0.8894, 0.942, 0.7405], ["S", "1a", 0.9241, 0.5871, 0.2445], ["S", "1a", 0.9327, 0.1407, 0.1519], ["S", "1a", 0.9562, 0.3105, 0.3868], ["S", "1a", 0.9585, 0.6019, 0.838], ["S", "1a", 0.9763, 0.7342, 0.062]], "relaxed_in": "r²SCAN+rVV10", "starting_structure": "a calculated one from the Materials Project", "slab": {"atoms": 132, "thickness_A": 13.6, "surface_cell": {"a": 11.69, "b": 20.84, "gamma": 100.5}}}, "values": {"mean_surface_energy_J_per_m2": 0.23, "work_function_eV": [5.28, 5.37], "mean_tensile_surface_stress_averaged_over_directions_N_per_m": 0.3, "outer_atoms_move_out_from_slab_middle_A": [{"S": 0.17}, {"S": 0.06}]}, "ground_state": {"method": "r²SCAN+rVV10", "program": "dft", "energy_above_hull_meV_per_atom": 71, "magnetic_order": "ferromagnetic", "kind_of_order_is_decided_in_this_method": false}, "notes_on_the_results": {"notes": ["Relaxing forms new Sb–S bonds of 2.60 Å in place of severed ones.", "It moves S atoms by up to 1.7 Å, so the values are of a face that has rearranged, and may no longer end as it was cut.", "The atoms of so soft a crystal can stay where the learned potential left them, with forces under the limit, so the outer atoms' moves are unsure.", "Another cut of this face, which the learned potential puts about as low or lower, wasn't calculated to the end or failed a check.", "The remaining notes are on the crystal's structure and ground state.", "The magnetic order is undecided, since a rougher run with opposed spins, which are slight within the atomic spheres, ended near or below parallel spins and wasn't followed up. DFT often gives a metal weak moments that the real one lacks, so this one's may not be real."]}, "run_times": {"this_property": ["The learned potential PET-OMat, first guess at the structure, which DFT may not use (44 atoms): 12 s on 4 vCPUs (Intel Xeon).", "The learned potential PET-OMat, screening and relaxations of candidate slabs, 4 runs: from 87 s (at most 96 atoms, 1 face) to 7.6 min (at most 96 atoms, 13 faces) on 16 vCPUs, summing to 16 min.", "r²SCAN+rVV10 relaxation in a fixed cell, 5 runs (spin-polarised, cell with vacuum): from 9.4 min (88 atoms, 15 k-points, 12 steps) to 27 min (132 atoms, 8 k-points, 12 steps) on 32 vCPUs, summing to 83 min.", "r²SCAN+rVV10 relaxation in a fixed cell (44 atoms, 25 k-points, spin-polarised, cell with vacuum, 12 steps): 13 min on 16 vCPUs (Intel Xeon).", "r²SCAN+rVV10 single point, 2 runs (spin-polarised): 11 min (132 atoms, 15 k-points, cell with vacuum) and 28 min (88 atoms, 140 k-points) on 32 vCPUs.", "r²SCAN+rVV10 single point, 3 runs (spin-polarised): from 16 min (44 atoms, 225 k-points) to 27 min (88 atoms, 28 k-points, cell with vacuum) on 16 vCPUs (Intel Xeon), summing to 62 min.", "r²SCAN+rVV10 single point, 5 runs (spin-polarised): from 13 s (44 atoms, 49 k-points, cell with vacuum) to 30 s (132 atoms, 15 k-points, cell with vacuum) on one H100 GPU, summing to 1.8 min.", "Together these used 89 vCPU-hours and 1.8 min of an H100.", "These runs were for 6 cuts of its faces together."]}}